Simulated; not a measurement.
{"formula": "Mg(NO3)2", "space_group": "P-3m1", "property": "Bader charges", "method": {"name": "r²SCAN+rVV10, with Bader's analysis of the density", "program": "our DFT code", "known_error": "In our tests on over 100 crystals, our DFT code's and VASP's mean charges of an element differed by 0.01 e in the median, and by about 0.3 e at most, in perchlorates, where our DFT code's match a calculation with all the electrons."}, "notes": ["A Bader charge is not an oxidation state: in a salt it's usually smaller, and in an alloy it also counts how the atoms share the space.", "Our own script averages the atoms' charges, and gives any maximum of the density on a bond between two like atoms of a non-metal or metalloid to those atoms.", "The remaining notes are on the crystal's structure and ground state.", "The gap in r²SCAN+rVV10 is typically 20 to 30% too narrow, by our tests."], "caution": "The crystal's structure or ground state is in some doubt; see the notes after the results.", "values": {"mean_charges_e": {"Mg": 1.81, "N": 0.97, "O": -0.62}, "mean_basin_volumes_Å3": {"Mg": 4.6, "N": 5.9, "O": 15.0}}, "structure": {"cell": {"a": 5.018, "c": 5.03}, "sites": [["Mg", "1a", 0, 0, 0], ["N", "2d", "1/3", "2/3", 0.2331], ["O", "6i", 0.1903, 0.8097, 0.2389]], "relaxed_in": "r²SCAN+rVV10", "starting_structure": "a calculated one from the Alexandria database"}, "ground_state": {"method": "r²SCAN+rVV10", "program": "our DFT code", "energy_above_hull_meV_per_atom": 79, "magnetic_order": "none"}, "notes_on_the_results": {"notes": ["The basins leave out 3% of the cell, where the density is under 0.001 electrons per bohr³.", "The remaining notes are on the crystal's structure and ground state.", "The crystal lies 79 meV per atom above another structure of this formula, one from the Materials Project in space group Pa-3."]}, "run_times": {"this_property": ["Our DFT code, r²SCAN+rVV10 single point with Bader charges (9 atoms, 486 k-points): 10 s on 4 vCPUs (Intel Xeon)."]}}